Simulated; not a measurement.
{"material": "amorphous Si₂₅Te₇₅", "nominal_atomic_percent": {"Si": 25.0, "Te": 75.0}, "how_its_cells_were_made": "A learned potential (a NEP) cooled 6 melts of about 100 atoms (starting temperature 1200 K) at 0.7 K/ps, under 0.3 GPa, and another, PET-MAD, annealed them. VASP, in r²SCAN+rVV10 without spin, then relaxed each glass's atoms and volume at 0 K. The melts were cooled under a load, which was chosen to bring six trial glasses near their measured densities. So fast a quench leaves more disorder than a real glass has, and the composition may really crystallise or unmix.", "cells": 6, "density": {"method": "The volume that VASP's r²SCAN+rVV10 gave after the learned potential's quench.", "known_error": "It was about 4% under the measured density in 32 chalcogenide glasses and films.", "g_per_cm3": 4.73}, "thermal_conductivity": {"method": "Calculated by the harmonic theory of Allen and Feldman, in r²SCAN+rVV10 without spin, by our plane-wave PAW DFT code. That relaxed each cell's atoms again at its volume, to 0.003 eV/Å, and found its force constants by perturbation theory, at 300 eV and Γ. They were interpolated to 4×4×4 wavevectors, with the long-ranged forces of the Born charges. Those forces are left out in cell 2, where the filled and empty levels at that k-point, which may be a defect's, lie within 0.5 eV, and the levels there are smeared by 0.05 eV. A mode's diffusivity sums its couplings to the others by the heat flux, and we gave that sum's delta function a Gaussian's standard deviation of 0.3 to 0.31 meV, which is four spacings of the lower half of the modes. The modes have Bose–Einstein statistics, and the structure is frozen at every temperature. Anharmonicity, the long free paths of sound waves, any electrons' heat and a film's interfaces are left out.", "known_error": "It usually reads low, and it failed its check on changes. For about 35 chalcogenide glasses and films at room temperature, it gave a median of about 0.75 of the measured value, and 0.6 to 1.15 for eight in ten. Most bulk selenides read about 0.7, as did Ge₂Sb₂Te₅, the best-measured film, while one laboratory's films and two Te-rich glasses mostly read high. It followed the changes among bulk Ge–Ga–Se glasses, but among like tellurides it did worse than assuming none. Other temperatures are unchecked, and many such glasses soften or crystallise below 600 K.", "numerical_tests": "In tests on about ten chalcogenide cells, another k-point moved the value at 300 K by up to 4%, and the recommended 500 eV by about 1% at most. Leaving out the Born charges' forces lowered it by 2 to 6%. VASP's force constants, with our own sum, gave 7% more in one cell. Twice the atoms moved GeSe₂'s by −1 ± 3%.", "at_300_k_w_per_m_k": 0.111, "its_standard_error_over_the_cells": 0.001, "by_cell_at_300_k_w_per_m_k": {"1": 0.116, "2": 0.113, "3": 0.109, "4": 0.106, "5": 0.11, "6": 0.112}, "thermal_diffusivity_at_300_k_mm2_per_s": 0.103, "by_temperature_w_per_m_k": {"100 K": 0.102, "150 K": 0.107, "200 K": 0.109, "250 K": 0.11, "300 K": 0.111, "400 K": 0.112, "500 K": 0.112, "600 K": 0.112}}, "minimum_thermal_conductivity": {"method": "Cahill and Pohl's formula, for comparison, with the speeds of sound from Voigt's averages of VASP's r²SCAN+rVV10 elastic constants. For those a learned potential proposed how the ions follow a strain.", "known_error": "It reads high. For about 35 chalcogenides, the value at 300 K was a median 1.3 times the measured one, and 1.1 to 2.1 for eight in ten. Such cells' Young's moduli average about 14% under the measured ones, so the speeds are probably a little low.", "longitudinal_and_transverse_speeds_km_per_s": [2.14, 1.18], "at_300_k_w_per_m_k": 0.23, "at_high_temperature_w_per_m_k": 0.23}, "thermodynamics": {"method": "Our harmonic sums over the same r²SCAN+rVV10 modes of our DFT code, at constant volume.", "known_error": "They weren't checked against measurements. They leave out anharmonicity, expansion, the glass transition and the configurational entropy.", "heat_capacity_j_per_g_k": {"100 K": 0.171, "150 K": 0.198, "200 K": 0.213, "250 K": 0.222, "300 K": 0.228, "400 K": 0.234, "500 K": 0.237, "600 K": 0.239}, "vibrational_entropy_at_300_k_j_per_k_and_mole_of_atoms": 44.0, "zero_point_energy_mev_per_atom": 27.2}, "vibrations": {"method": "Our sums over the same harmonic r²SCAN+rVV10 modes and Allen–Feldman diffusivities of our DFT code, with the cells pooled. A participation ratio is 1 where all atoms share a mode's energy equally.", "known_error": "They weren't checked against measurements. In four cells of various glasses, VASP's wavenumbers agreed within about 5 cm⁻¹ (root mean square). So small a cell describes the lowest band poorly, and overstates a localised mode's participation ratio.", "columns": ["per cent of the modes", "their mean diffusivity in mm²/s", "per cent of the conductivity at 300 K", "their mean participation ratio at Γ", "per cent of the infrared intensity at Γ, by the Born charges of cells 1, 3, 4, 5 and 6"], "by_wavenumber_per_cm": {"0 to 50": [22.3, 0.251, 57.6, 0.38, 3.4], "50 to 100": [31.8, 0.103, 33.6, 0.36, 7.2], "100 to 150": [13.3, 0.024, 3.2, 0.15, 7.1], "150 to 200": [7.8, 0.007, 0.5, 0.06, 3.3], "200 to 250": [1.1, 0.001, 0.0, 0.04, 1.5], "250 to 300": [1.8, 0.004, 0.1, 0.04, 6.4], "300 to 350": [10.3, 0.029, 2.6, 0.08, 47.9], "350 to 400": [10.2, 0.029, 2.4, 0.09, 22.5], "400 to 450": [0.5, 0.003, 0.0, 0.03, 0.2], "450 to 500": [0.9, 0.0, 0.0, 0.02, 0.5], "500 to 550": [0.1, 0.0, 0.0, 0.03, 0.0]}}, "dielectric_response": {"method": "Perturbation theory in r²SCAN+rVV10 by our DFT code, on one shifted k-point, with the ions' part from the harmonic modes at Γ. One soft mode can dominate that part in a cell, so these are medians over cells 1, 3, 4, 5 and 6.", "known_error": "These weren't checked against measurements, and defect levels in a quenched cell's gap can inflate them. In 99 chalcogenide cells the electronic constant was a median 6% above that of a method in VASP, and the static one 9%. In cells 3, 4, 5 and 6, the program warned that the k-points may be too few for this response.", "electronic_dielectric_constant": 10.7, "static_dielectric_constant": 17.7, "mean_born_charges_e": {"Si": 1.8, "Te": -0.6}}, "run_times": ["r²SCAN+rVV10 relaxation, perturbation theory with a field and Allen–Feldman sums in our DFT code, 5 runs (100 atoms): 2,723 to 6,754 s each on 16 vCPUs (AMD EPYC, Intel Xeon).", "r²SCAN+rVV10 relaxation, perturbation theory and Allen–Feldman sums in our DFT code (100 atoms): 2,372 s on 16 vCPUs (AMD EPYC)."]}